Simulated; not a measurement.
{"formula": "Rb2AgVS4", "space_group": "Fddd", "property": "relaxed structure and ground state", "method": {"name": "PBEsol", "program": "VASP 6.6.1", "in_general": "The crystal is relaxed with density functional theory in VASP, a plane-wave PAW code, using PBEsol, a GGA functional, with spin. DFT starts from a learned potential's guess (PET-MAD or PET-OMat) where that lies near the starting structure, and from the starting structure too where the guess goes far. A few collinear magnetic orders are tried wherever a moment survives, and the relaxation keeps the starting symmetry unless such an order lowers it. All this is at 0 K, for perfectly ordered crystals, without zero-point energy, spin–orbit coupling, a Hubbard U or long-range dispersion forces. VASP gives the energies, forces and stresses, and our own optimiser moves the atoms and the cell, with the stress corrected for the finite cutoff."}, "values": {"volume_Å3_per_atom": 27.34, "density_g_per_cm3": 3.48, "formation_energy_eV_per_atom": -0.964, "band_gap_eV": 1.32, "least_direct_gap_eV": 1.47, "magnetic_order": "none"}, "structure": {"origin_choice": 2, "cell": {"a": 5.704, "b": 13.326, "c": 23.022}, "sites": [["Rb", "16g", 0.125, 0.125, 0.4448], ["Ag", "8a", 0.125, 0.125, 0.125], ["V", "8b", 0.125, 0.125, 0.625], ["S", "32h", 0.082, 0.2777, 0.9304]], "relaxed_in": "PBEsol", "starting_structure": "a measured one from the Crystallography Open Database", "before_relaxation": {"space_group": "Fddd", "origin_choice": 2, "cell": {"a": 5.82, "b": 13.359, "c": 23.184}, "sites": [["Rb", "16g", 0.125, 0.125, 0.4451], ["Ag", "8a", 0.125, 0.125, 0.125], ["V", "8b", 0.125, 0.125, 0.625], ["S", "32h", 0.0785, 0.2775, 0.9302]]}}, "measured": ["Measured at an unlisted temperature: a = 5.820 Å, b = 13.359 Å and c = 23.184 Å (Bensch and Dürichen, Chemische Berichte, 1996; COD 1509519). The relaxed volume is 2.9% smaller. In the measured cell, the relaxed fractional coordinates put every atom within 0.03 Å of its measured place."], "notes_on_the_results": {"notes": ["Relaxed Rb₂AgVS₄: space group Fddd, 16 atoms in the primitive cell, 27.34 Å³ per atom, 3.48 g/cm³", "Neighbours: Rb has 8 S at 3.32 to 3.72 Å. Ag has 4 S at 2.47 Å and 2 V at 2.85 Å [AgS₄ tetrahedron, angles 95 to 118°]. V has 4 S at 2.17 Å and 2 Ag at 2.85 Å [VS₄ tetrahedron, angles 107 to 114°]. S has 1 V at 2.17 Å, 1 Ag at 2.47 Å (V–S–Ag 76°) and 4 Rb at 3.32 to 3.72 Å. The shortest Rb–Ag distance is 3.96 Å and Rb–V 3.96 Å.", "Formation energy: −0.964 eV per atom, from bcc Rb (space group Im-3m), fcc Ag (space group Fm-3m), bcc V (space group Im-3m) and orthorhombic S₈ (space group Fddd).", "Magnetism: no moments survive from a start with parallel spins.", "Band gap (PBEsol): 1.32 eV, indirect, from a point near k = (0.49, 0, 0.01) to Γ. The least direct gap is 1.47 eV, at a point near k = (0.48, 0, 0). Here k is in the reciprocal axes of the conventional cell."]}, "run_times": {"this_calculation": ["VASP, PBEsol single point, 2 runs (16 atoms): 37 s (15 k-points, spin-polarised, light settings) and 1.9 min (81 k-points) on 32 vCPUs (AMD EPYC).", "The learned potential PET-OMat, finite-difference Hessian to precondition DFT's relaxation (16 atoms): 10 s on 4 vCPUs (AMD EPYC).", "VASP, PBEsol relaxation (16 atoms, 15 k-points, 4 steps): 2.1 min on 32 vCPUs (AMD EPYC).", "VASP, PBEsol single point with band energies (16 atoms, 20 k-points, bands at 110 k-points): 6.0 min on 32 vCPUs (Intel Xeon).", "Together these used 5.7 vCPU-hours."]}}